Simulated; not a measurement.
{"formula": "CaSb2O6", "space_group": "P-31m", "property": "refractive index and optical absorption", "method": {"name": "r²SCAN by independent particles, moved to HSE06's gap, without excitons, local fields, phonons or spin–orbit coupling", "program": "dft", "known_error": "In our tests on 54 crystals with direct gaps over 1.2 eV, it missed the refractive index measured below the gap by 3% on average, while Abbe numbers were about a quarter too high, and absorption near the edge was often only half the measured."}, "notes": ["If p, d or f levels of Sb form a band edge, spin–orbit coupling mixes them, which can shrink the spread between polarisations.", "The remaining notes are on the crystal's structure and ground state.", "The gap in r²SCAN is typically 20 to 30% too narrow, by our tests."], "structure": {"cell": {"a": 5.257, "c": 5.031}, "sites": [["Ca", "1a", 0, 0, 0], ["Sb", "2d", "1/3", "2/3", 0.5], ["O", "6k", 0.3682, 0, 0.2832]], "relaxed_in": "r²SCAN", "starting_structure": "a measured one from the Crystallography Open Database"}, "values": {"refractive_index_at_long_wavelengths": 1.81, "electronic_permittivity": 3.28, "refractive_index_at_589_nm": 1.84, "refractive_index_at_589_nm_by_polarisation": {"across c": 1.86, "along c": 1.79}, "birefringence_at_long_wavelengths": 0.063, "birefringence_at_589_nm": 0.066, "abbe_number": 47, "onset_of_direct_absorption_at_1_per_μm_eV": 5.13, "onset_above_band_gap_eV": 0.34, "onset_of_direct_absorption_at_10_per_μm_eV": 5.82, "direct_absorption_at_589_nm_per_μm": 0, "efficiency_of_an_ideal_solar_cell_0.5_μm_thick_by_direct_absorption_percent": 0.0}, "ground_state": {"method": "r²SCAN", "program": "dft", "energy_above_hull_meV_per_atom": 0, "magnetic_order": "none"}, "notes_on_the_results": {"notes": ["Every transition is moved up by 1.09 eV, which makes the least direct gap 5.10 eV, as in HSE06. The band gap in HSE06 is 4.78 eV, and without phonons nothing is absorbed between the two.", "The transition across r²SCAN's least direct gap, at Γ, is allowed: its Kane energy 2|p|²/m is 1.7 eV, as a mean over polarisations (0.00 across c and 5.1 along c). Another strong transition lies only 0.12 eV higher, and isn't counted.", "Some polarisation reaches 1 per μm at 5.10 eV, and at 5.21 eV all of them do, a spread of 0.10 eV. By axis, it is first reached at 5.21 eV across c and 5.10 eV along c.", "Up to 12 eV, the mean ε₂, smoothed, has peaks of 2.0 at 7.0 eV and 5.9 at 10.3 eV.", "The onsets share the error of HSE06's gap. In our tests on crystals other than halides to which it gave 4 to 6 eV, HSE06 missed 14 measured band gaps by 0.4 eV on average, nearly always too narrow, and 28 edges of absorption by as much, either way."]}, "run_times": {"this_property": ["HSE06 single point with band energies (9 atoms, 4×4×4 k-mesh, bands at 2 k-points): 19 s on 16 vCPUs (Intel Xeon).", "r²SCAN single point with independent-particle optics, 2 runs (9 atoms, 150 k-points): 6 s (1 k-point for the optics, 21 empty bands) and 1.7 min (32 empty bands) on 4 vCPUs (AMD EPYC).", "Together these used 12 vCPU-minutes."]}}